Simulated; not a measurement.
{"formula": "Rb3CuF5", "space_group": "P4/mbm", "property": "magnetic ordering temperature, exchange couplings and magnons", "method": {"name": "r²SCAN+U (U = 3 eV on Cu) fit to collinear orders' energies, with a classical Monte Carlo", "program": "The DFT code and UppASD 6.0.2", "known_error": "Our tests had too few crystals with such spins to give its error."}, "notes": ["These values belong to the calculated collinear order, which may well not be the real one, and another order would have others.", "The couplings are from the energies of collinear orders, with the relaxed crystal held. 13 runs were made, in cells of up to 36 atoms. The k-meshes have 16 to 36 points.", "The remaining notes are on the crystal's structure and ground state.", "In our tests on five chlorides and bromides, the gap in r²SCAN with a U was up to 1.5 eV too narrow. We have tested no fluoride, whose gap may be several eV too narrow.", "r²SCAN+U can choose the wrong magnetic order, or give one to a crystal that really has none."], "caution": "The crystal's structure or ground state is in some doubt; see the notes after the results.", "structure": {"cell": {"a": 7.33, "c": 6.379}, "sites": [["Rb", "2a", 0, 0, 0], ["Rb", "4h", 0.1736, 0.6736, 0.5], ["Cu", "2d", 0, 0.5, 0], ["F", "2b", 0, 0, 0.5], ["F", "8k", 0.3705, 0.8705, 0.2038]], "relaxed_in": "r²SCAN+U (U = 3 eV on Cu)", "starting_structure": "a calculated one from the Alexandria database"}, "values": {"curie_temperature_K": null}, "ground_state": {"method": "r²SCAN+U", "program": "dft", "energy_above_hull_meV_per_atom": 47, "magnetic_order": "ferromagnetic", "kind_of_order_is_decided_in_this_method": false}, "notes_on_the_results": {"notes": ["Without a U, this fit gave KCuF₃ five times its measured temperature, so with spins on Cu none of the figures below is given as a value.", "They are fitted to E = −Σ J e·e over pairs of unit vectors, so a positive J favours parallel spins. There are 4 couplings, out to 8.2 Å, which take in those of longer bonds. The fit misses the energies by 0.00 meV per spin, where those energies span 0.06 meV per spin. The spins are Cu 1.0 μB, by the orders' net moments.", "No coupling reaches 0.01 meV, so its spins are as good as free, and there are no values.", "The remaining notes are on the crystal's structure and ground state.", "The magnetic order is undecided, since the lowest states are too close to rank with confidence."]}, "run_times": {"this_property": ["r²SCAN+U single point, 7 runs (spin-polarised): from 16 s (18 atoms, 36 k-points) to 66 s (36 atoms, 16 k-points) on 4 vCPUs (Intel Xeon), summing to 5.2 min.", "r²SCAN+U single point, 6 runs (36 atoms, spin-polarised): from 16 s (18 k-points) to 24 s (16 k-points) on 16 vCPUs (Intel Xeon), summing to 2.1 min.", "Together these used 55 vCPU-minutes."]}}